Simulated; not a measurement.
{"formula": "CsSnI3", "space_group": "P4/mbm", "property": "phonon spectrum", "method": {"name": "harmonic phonons by finite displacements in r²SCAN+rVV10", "program": "Our DFT code for the forces and phonopy 4.13 for the interpolation, with our own scripts for the force constants and sums", "known_error": "In our tests of r²SCAN, 11 of 136 crystals with a measured structure had an imaginary mode, and in 7 crystals whose lowest mode was at 20i to 73i cm⁻¹, VASP's lay within 9 cm⁻¹ of it."}, "notes": ["The force constants are from frozen waves at 6 distinct wavevectors, on a superlattice that is at least 12 Å across.", "The LO–TO splitting is from Born charges and ε∞ found by perturbation theory in our DFT code with r²SCAN.", "The optical frequencies at Γ are without the shift of the longitudinal modes.", "The zone's boundary is listed only where a wave doubles the cell.", "The dispersion's lines are in the reciprocal axes of the conventional cell, and run from Γ up to the wave that doubles the primitive cell. A point with * is interpolated, which is least sure for the lowest branches, and can make a real mode imaginary. At ζ = 0 the longitudinal modes have their shift for that direction.", "A negative frequency is an imaginary one.", "The values leave out spin–orbit coupling.", "The remaining notes are on the crystal's structure and ground state.", "A real form can lie above another if it is made at high pressure or temperature. DFT can also misrank two forms, as r²SCAN puts rutile above anatase, and hcp Co above bcc.", "The ground state's two gaps alone don't show whether spin–orbit coupling has inverted the bands.", "With spin–orbit coupling a gap in r²SCAN+rVV10 is usually too narrow, unless the bands are inverted, so it needn't be nearer the real one than the gap without."], "caution": "Some of these results are doubtful; see the notes after them.", "structure": {"cell": {"a": 8.567, "c": 6.254}, "sites": [["Cs", "2c", 0, 0.5, 0.5], ["Sn", "2a", 0, 0, 0], ["I", "2b", 0, 0, 0.5], ["I", "4g", 0.1946, 0.6946, 0]], "relaxed_in": "r²SCAN+rVV10", "starting_structure": "a measured one from the Crystallography Open Database"}, "values": {"has_imaginary_modes": true, "most_imaginary_frequency_cm-1": -14, "most_imaginary_at": "Z", "highest_frequency_cm-1": 140, "optical_frequencies_at_gamma_cm-1": [8, 8, 17, 29, 29, 30, 36, 37, 37, 37, 38, 38, 44, 44, 47, 47, 50, 50, 57, 57, 59, 62, 63, 106, 110, 110, 117], "highest_longitudinal_frequency_at_gamma_cm-1": 134, "frequencies_at_zone_boundary_cm-1": {"Z": [-14, -14, 17, 17, 22, 26, 26, 36, 36, 39, 39, 42, 42, 43, 47, 48, 56, 56, 60, 60, 63, 63, 103, 106, 106, 107, 110, 113, 113, 118], "A": [10, 10, 19, 19, 26, 26, 29, 29, 35, 35, 37, 37, 44, 44, 56, 56, 57, 57, 57, 57, 60, 60, 104, 104, 106, 106, 114, 114, 115, 115], "R": [11, 11, 17, 17, 21, 21, 28, 28, 39, 39, 42, 42, 54, 54, 59, 59, 60, 60, 74, 74, 76, 76, 103, 103, 105, 105, 106, 106, 125, 125], "X": [14, 14, 19, 19, 20, 20, 32, 32, 34, 34, 35, 35, 40, 40, 45, 45, 50, 50, 54, 54, 63, 63, 73, 73, 77, 77, 105, 105, 132, 132], "M": [19, 19, 21, 21, 25, 25, 30, 30, 34, 34, 35, 35, 39, 39, 40, 40, 45, 45, 50, 50, 56, 56, 56, 56, 63, 63, 114, 114, 114, 114]}, "dispersion_cm-1": {"(ζ, 0, 0)": {"ζ = 0": [0, 0, 0, 8, 10, 17, 29, 29, 30, 36, 37, 37, 37, 38, 42, 44, 45, 47, 47, 50, 55, 57, 59, 62, 63, 106, 109, 111, 116, 134], "ζ = 1/4*": [11, 11, 12, 15, 19, 22, 24, 31, 32, 35, 35, 37, 39, 41, 43, 48, 49, 49, 50, 50, 59, 60, 62, 63, 75, 92, 96, 115, 126, 134], "ζ = 1/2": [14, 14, 19, 19, 20, 20, 32, 32, 34, 34, 35, 35, 40, 40, 45, 45, 50, 50, 54, 54, 63, 63, 73, 73, 77, 77, 105, 105, 132, 132]}, "(ζ, ζ, 0)": {"ζ = 0": [0, 0, 0, 8, 10, 17, 29, 29, 30, 36, 37, 37, 37, 38, 42, 44, 45, 47, 47, 50, 55, 57, 59, 62, 63, 106, 109, 111, 116, 134], "ζ = 1/4*": [14, 15, 15, 18, 21, 26, 27, 30, 33, 33, 35, 36, 40, 41, 42, 45, 49, 50, 51, 54, 55, 61, 62, 63, 70, 72, 104, 114, 118, 140], "ζ = 1/2": [19, 19, 21, 21, 25, 25, 30, 30, 34, 34, 35, 35, 39, 39, 40, 40, 45, 45, 50, 50, 56, 56, 56, 56, 63, 63, 114, 114, 114, 114]}, "(0, 0, ζ)": {"ζ = 0": [0, 0, 0, 8, 8, 17, 29, 29, 36, 37, 37, 37, 38, 38, 40, 45, 47, 47, 50, 50, 57, 57, 59, 62, 63, 106, 111, 111, 116, 124], "ζ = 1/4*": [7, 7, 16, 16, 24, 24, 24, 29, 33, 33, 39, 39, 40, 46, 46, 55, 55, 55, 57, 57, 61, 64, 72, 78, 81, 106, 112, 112, 118, 122], "ζ = 1/2": [-14, -14, 17, 17, 22, 26, 26, 36, 36, 39, 39, 42, 42, 43, 47, 48, 56, 56, 60, 60, 63, 63, 103, 106, 106, 107, 110, 113, 113, 118]}}, "density_of_states": {"bin_width_cm-1": 10, "percent_of_modes": [3, 10, 10, 13, 13, 14, 11, 4, 4, 4, 5, 3, 4, 2], "percent_imaginary": 0.6}, "mean_frequency_cm-1": null, "zero_point_energy_meV_per_atom": null, "vibrational_entropy_J_per_K_mol_atoms": null, "isochoric_heat_capacity_J_per_K_mol_atoms": null}, "ground_state": {"method": "r²SCAN+rVV10", "program": "our DFT code", "energy_above_hull_meV_per_atom": 20, "magnetic_order": "none"}, "notes_on_the_results": {"notes": ["There are imaginary modes at 1 of the 6 wavevectors that were calculated. The lowest calculated mode is 14i cm⁻¹ at Z. It has 57% of its kinetic energy on I and 43% on Cs. Cs moves furthest. So the crystal would probably distort at 0 K, unless zero-point motion prevents it. Heat can make such a structure stable, which harmonic phonons can't show.", "The sums over the modes don't count as values, since they need every mode to be real. With every imaginary mode, which is 0.6% of all, taken as a real one of the same size, the sums over the zone give a mean frequency of 56 cm⁻¹, a zero-point energy of 10.4 meV per atom, and at 298 K an entropy of 62.8 and a heat capacity of 24.7 J/(K·mol of atoms).", "The remaining notes are on the crystal's structure and ground state.", "The crystal lies 20 meV per atom above another structure of this formula, a measured one (COD 4117956) in space group Pnma.", "In r²SCAN+rVV10, a gap as narrow as this crystal's is often half the real one, or less."]}, "run_times": {"this_property": ["Our DFT code, r²SCAN+rVV10 single point (10 atoms, 128 k-points): 51 s on 4 vCPUs (Intel Xeon).", "Our DFT code, r²SCAN+rVV10 single point, 27 runs: from 28 s (10 atoms, 128 k-points) to 1.7 min (20 atoms, 64 k-points) on 16 vCPUs, summing to 27 min.", "Our DFT code, r²SCAN DFPT permittivity and Born charges with their ground state (10 atoms, 90 k-points, 250-point k-mesh for the density and further k-points of its own for the field's response): 7.5 min on 4 vCPUs (Intel Xeon 6975P-C).", "phonopy, phonon spectrum and thermal properties from given force constants (10 atoms): 2 s on 4 vCPUs (AMD EPYC).", "phonopy, phonon density of states from given force constants (10 atoms): 2 s on 4 vCPUs (AMD EPYC).", "phonopy, phonon dispersion from given force constants (10 atoms): 1 s on 4 vCPUs (AMD EPYC).", "Together these used 7.7 vCPU-hours."]}}